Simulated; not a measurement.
{"material": "amorphous SiO₂/largely crystalline HfO₂ with an oxide layer of 75% B and 25% In", "family": "dipole layers between amorphous silica and largely crystalline hafnia", "design": {"dopant": "B", "codopant": "In", "share": 25}, "added_cations_1e14_per_cm2": {"B": 5.44, "In": 1.81}, "method": "Learned potentials made this structure. NEP89 quenched the two films, and PET-MAD relaxed them, and then, with every mass set to 25 u, melted the middle of the stack at 5000 K, held it at 3200 K for 4.5 ps, cooled it to 1400 K in 9 ps and then to 100 K, and relaxed it. r²SCAN at 500 eV (PAW, Γ point, dipole correction) then relaxed it for up to 12 steps, towards 0.12 eV/Å. Atoms tagged 0 stayed where the potentials put them, and those tagged 2 moved as one body. The undoped stacks' and crystalline oxides' values were calculated beforehand in the DFT code, with the same PAW files. A threshold shift is the vacuum step of a blank, which is the same stack with a layer of HfO₂, less this stack's.", "check_against_measurements": "This method missed its check: for six elements, differences between mean shifts were 0.32 V off, where 0.25 was allowed and predicting no change gives 0.44. That supports a large change's direction, and not its size. The other quantities are unchecked. No measured shift was compared for B. No measured shift was compared for In.", "limits": "There is no silicon channel, gate metal or fixed charge, and the layer was put at the interface by hand. The potentials have no explicit long-range electrostatics. PET-MAD's energies favour large dipoles more than r²SCAN's do, so it probably exaggerates differences between layers. The slab's free faces can set its gap. The melt's height is fixed by an assumed volume for each oxide, which the added thickness mostly repeats.", "note": "This is one small glass. Its step scatters from glass to glass by 0.6 to 1.2 V, depending on the layer, so only the mean of many is a prediction. A state's shares are as the DFT code divides it among the atoms, and another division would give other shares.", "zero_of_the_shifts": "The blank only adds HfO₂ to HfO₂, which should shift nothing, yet its vacuum step lies 0.26 ± 0.05 V from that of the stack with no layer, for an unknown cause. So the zero of these shifts is unsure by about that much, and those from the blank were mostly more negative than the measured ones. This layer's mean shift is negative from the blank and positive from the stack with no layer, so the calculation doesn't show which way it moves a threshold.", "threshold_shift_of_all_cells_V": {"mean": -0.153, "standard_error": 0.076, "cells": 126, "mean_from_the_stack_with_no_layer": 0.111}, "r2SCAN": {"vacuum_step_hafnia_less_silica_eV": -1.901, "slab_gap_eV": 3.393, "highest_filled_state_shares": {"O": 0.93, "Si": 0.0, "Hf": 0.05, "B": 0.02, "In": 0.01}, "lowest_empty_state_shares": {"O": 0.46, "Si": 0.0, "Hf": 0.07, "B": 0.02, "In": 0.45}, "threshold_shift_V": 0.671, "largest_force_left_eV_per_angstrom": 0.112, "dopants": {"B": {"effective_coordination_number": 2.8, "oxygen_bond_angstrom": 1.356, "share_of_its_oxygens_on_Si": 0.12, "share_of_its_oxygens_on_Hf": 0.82}, "In": {"effective_coordination_number": 4.33, "oxygen_bond_angstrom": 2.115, "share_of_its_oxygens_on_Si": 0.0, "share_of_its_oxygens_on_Hf": 0.89}}, "Si_O_Si_bridges": 47, "oxygens_on_one_Si": 2, "O_O_bonds": 0}, "structure_from_the_learned_potentials": {"cell_angstrom": [10.5, 10.5, 29.0], "elements": "O Si O O Si Si O O O O O Si O Si O Si O O Si O O O O Si Si O Si O Si O Si O O O Si Si O O Si O O O Si O Si O Si Si Si O O O Si Si O O O Si O O O O O O O Si O O O O O O O O O Hf Hf O O O O O O O O Hf O O O O O O O Hf O O O O O O Hf Hf O O O O Hf O Hf Hf O O O Hf Hf O O O O Hf O O O Hf O Hf O O O Hf Hf Hf O Hf O Hf O Hf Hf Hf Hf O O Hf O O O B O B B O O O O O O In B O B O In B", "tags": "10000011001001100010110110111100101010111001000100110000111000100000101021221112222212211222121221111221111112211112122111212222222222111122111111111111111111111111", "positions_angstrom": [[8.433, 9.372, 9.734], [5.124, 1.172, 6.328], [5.323, 3.706, 8.666], [8.865, 1.651, 6.031], [7.66, 2.62, 6.55], [10.136, 1.412, 7.001], [8.011, 1.082, 12.363], [3.895, 0.574, 10.419], [8.237, 4.099, 6.298], [4.528, 6.225, 8.672], [10.131, 7.994, 12.665], [8.641, 9.618, 8.158], [7.549, 8.554, 5.306], [3.845, 1.23, 11.93], [3.458, 2.783, 11.869], [0.167, 6.698, 8.692], [8.772, 8.165, 7.456], [3.753, 8.69, 9.133], [2.955, 10.054, 9.553], [9.89, 0.076, 7.88], [9.885, 4.044, 10.265], [5.309, 1.131, 12.634], [0.75, 8.021, 7.896], [9.467, 6.967, 11.644], [1.516, 9.986, 12.199], [2.434, 0.303, 8.192], [7.294, 8.612, 10.609], [7.949, 7.457, 11.498], [2.405, 3.598, 10.984], [3.271, 4.532, 10.04], [5.025, 7.752, 8.717], [9.002, 6.321, 5.488], [6.359, 1.751, 10.353], [10.246, 2.674, 8.03], [9.549, 1.371, 11.971], [6.013, 2.256, 8.863], [0.096, 0.246, 12.466], [3.163, 4.462, 7.269], [10.448, 2.672, 9.618], [1.394, 4.468, 11.9], [6.496, 9.727, 11.431], [3.552, 1.296, 5.948], [1.809, 5.321, 6.967], [2.715, 0.425, 12.714], [9.44, 5.14, 6.516], [1.423, 5.681, 8.52], [2.34, 0.419, 6.582], [10.291, 4.222, 11.844], [8.935, 7.883, 5.848], [7.305, 10.165, 7.434], [1.742, 9.673, 10.6], [9.912, 2.836, 12.583], [4.047, 4.688, 8.661], [1.264, 8.144, 6.347], [5.156, 1.198, 7.966], [0.493, 4.634, 6.246], [6.236, 7.832, 9.723], [6.581, 0.822, 11.674], [9.666, 1.455, 10.346], [9.471, 5.82, 7.994], [0.996, 1.225, 6.176], [10.416, 8.448, 5.443], [9.494, 5.51, 12.357], [2.024, 6.709, 6.1], [6.22, 2.295, 5.838], [6.49, 9.203, 6.385], [7.465, 2.416, 8.154], [5.609, 8.139, 7.241], [10.263, 7.002, 10.22], [2.268, 9.375, 6.06], [1.519, 2.57, 10.059], [5.518, 10.246, 5.651], [4.454, 5.029, 23.644], [1.186, 1.622, 16.352], [6.938, 10.277, 21.876], [8.413, 3.278, 23.263], [9.505, 6.869, 19.401], [3.177, 8.533, 19.599], [0.271, 8.581, 20.046], [1.688, 3.274, 21.877], [4.456, 8.526, 23.64], [6.935, 3.279, 21.88], [9.66, 3.286, 21.676], [4.456, 1.528, 23.64], [0.542, 5.173, 19.932], [5.823, 5.029, 22.17], [4.413, 10.28, 21.683], [5.642, 1.477, 19.973], [5.15, 5.033, 20.128], [1.688, 6.774, 21.879], [2.014, 1.522, 23.69], [9.708, 1.53, 23.629], [8.306, 1.507, 19.76], [0.575, 5.025, 22.162], [2.729, 10.434, 17.91], [7.268, 8.529, 23.691], [2.013, 5.022, 23.692], [0.348, 1.474, 19.953], [9.374, 9.054, 16.03], [3.097, 1.451, 20.0], [1.84, 1.848, 18.388], [0.578, 8.524, 22.16], [4.41, 6.78, 21.685], [5.636, 8.574, 19.93], [5.505, 10.396, 17.915], [8.5, 5.04, 19.364], [7.356, 4.904, 17.526], [0.63, 7.151, 14.649], [6.886, 1.585, 18.268], [0.578, 1.524, 22.159], [7.269, 1.527, 23.69], [1.727, 8.726, 13.213], [10.442, 10.175, 17.866], [9.4, 10.278, 19.654], [4.406, 3.188, 19.556], [2.014, 8.526, 23.691], [2.559, 6.12, 18.937], [6.937, 6.777, 21.881], [1.691, 10.275, 21.874], [9.694, 7.001, 15.981], [3.126, 1.918, 14.916], [2.427, 3.827, 19.382], [9.707, 5.03, 23.636], [9.516, 3.227, 19.491], [9.708, 8.526, 23.631], [8.414, 6.776, 23.264], [4.408, 3.283, 21.685], [9.661, 6.779, 21.675], [7.266, 5.027, 23.694], [3.159, 3.274, 23.269], [8.414, 10.276, 23.261], [5.825, 1.527, 22.169], [9.664, 10.278, 21.675], [3.16, 10.274, 23.267], [8.398, 2.98, 17.727], [6.725, 8.475, 18.154], [6.428, 1.708, 16.144], [4.362, 6.809, 19.564], [3.16, 6.774, 23.269], [5.826, 8.528, 22.168], [4.155, 10.322, 19.533], [0.345, 3.267, 18.011], [5.688, 6.702, 18.039], [10.068, 3.172, 16.074], [7.912, 7.102, 14.755], [8.143, 10.28, 17.716], [8.268, 8.528, 19.598], [7.211, 2.775, 15.613], [9.337, 5.039, 16.331], [7.095, 7.885, 15.308], [1.875, 2.278, 15.313], [8.154, 6.96, 17.628], [0.234, 7.209, 17.758], [6.316, 8.595, 16.003], [8.455, 2.457, 15.145], [6.789, 4.068, 15.804], [6.083, 3.469, 18.372], [4.392, 1.175, 16.276], [0.686, 7.914, 13.54], [1.131, 3.328, 14.823], [1.842, 5.052, 19.366], [3.695, 2.471, 17.718], [1.571, 8.696, 18.332], [9.338, 9.856, 17.07]]}, "structure_after_r2SCAN": {"cell_angstrom": [10.5, 10.5, 29.0], "elements": "O Si O O Si Si O O O O O Si O Si O Si O O Si O O O O Si Si O Si O Si O Si O O O Si Si O O Si O O O Si O Si O Si Si Si O O O Si Si O O O Si O O O O O O O Si O O O O O O O O O Hf Hf O O O O O O O O Hf O O O O O O O Hf O O O O O O Hf Hf O O O O Hf O Hf Hf O O O Hf Hf O O O O Hf O O O Hf O Hf O O O Hf Hf Hf O Hf O Hf O Hf Hf Hf Hf O O Hf O O O B O B B O O O O O O In B O B O In B", "tags": "10000011001001100010110110111100101010111001000100110000111000100000101021221112222212211222121221111221111112211112122111212222222222111122111111111111111111111111", "positions_angstrom": [[8.422, 9.388, 9.732], [5.124, 1.172, 6.328], [5.323, 3.706, 8.666], [8.865, 1.651, 6.031], [7.66, 2.62, 6.55], [10.136, 1.412, 7.001], [7.987, 1.124, 12.39], [3.888, 0.587, 10.428], [8.237, 4.099, 6.298], [4.528, 6.225, 8.672], [10.27, 7.909, 12.69], [8.641, 9.618, 8.158], [7.549, 8.554, 5.306], [3.83, 1.284, 11.919], [3.485, 2.845, 11.844], [0.167, 6.698, 8.692], [8.772, 8.165, 7.456], [3.753, 8.69, 9.133], [2.958, 10.059, 9.556], [9.89, 0.076, 7.88], [9.865, 4.035, 10.27], [5.285, 1.152, 12.63], [0.75, 8.021, 7.896], [9.5, 6.974, 11.664], [1.51, 10.058, 12.208], [2.434, 0.303, 8.192], [7.292, 8.632, 10.618], [8.006, 7.549, 11.556], [2.39, 3.628, 10.977], [3.243, 4.557, 10.022], [5.025, 7.752, 8.717], [9.002, 6.321, 5.488], [6.357, 1.771, 10.358], [10.246, 2.674, 8.03], [9.529, 1.38, 11.984], [6.013, 2.256, 8.863], [0.045, 0.223, 12.473], [3.163, 4.462, 7.269], [10.434, 2.667, 9.623], [1.374, 4.496, 11.892], [6.491, 9.756, 11.429], [3.552, 1.296, 5.948], [1.809, 5.321, 6.967], [2.642, 0.584, 12.721], [9.44, 5.14, 6.516], [1.423, 5.681, 8.52], [2.34, 0.419, 6.582], [10.271, 4.222, 11.846], [8.935, 7.883, 5.848], [7.305, 10.165, 7.434], [1.753, 9.703, 10.623], [9.934, 2.833, 12.606], [4.047, 4.688, 8.661], [1.264, 8.144, 6.347], [5.156, 1.198, 7.966], [0.493, 4.634, 6.246], [6.231, 7.831, 9.747], [6.565, 0.846, 11.682], [9.645, 1.458, 10.359], [9.471, 5.82, 7.994], [0.996, 1.225, 6.176], [10.416, 8.448, 5.443], [9.453, 5.501, 12.343], [2.024, 6.709, 6.1], [6.22, 2.295, 5.838], [6.49, 9.203, 6.385], [7.465, 2.416, 8.154], [5.609, 8.139, 7.241], [10.255, 7.002, 10.218], [2.268, 9.375, 6.06], [1.504, 2.575, 10.08], [5.518, 10.246, 5.651], [4.656, 5.418, 23.925], [1.365, 2.0, 16.651], [7.141, 10.667, 22.157], [8.616, 3.668, 23.544], [9.718, 7.256, 19.668], [3.387, 8.927, 19.885], [0.484, 8.966, 20.327], [1.891, 3.664, 22.158], [4.658, 8.916, 23.922], [7.138, 3.668, 22.162], [9.863, 3.676, 21.957], [4.659, 1.917, 23.922], [0.756, 5.571, 20.211], [6.026, 5.418, 22.452], [4.616, 10.669, 21.965], [5.838, 1.859, 20.247], [5.34, 5.425, 20.413], [1.891, 7.164, 22.161], [2.216, 1.912, 23.972], [9.911, 1.919, 23.91], [8.496, 1.887, 20.032], [0.777, 5.415, 22.444], [2.935, 10.821, 18.194], [7.47, 8.918, 23.973], [2.215, 5.412, 23.974], [0.549, 1.861, 20.232], [9.599, 9.433, 16.301], [3.292, 1.846, 20.284], [2.031, 2.244, 18.665], [0.78, 8.913, 22.441], [4.612, 7.17, 21.966], [5.847, 8.956, 20.21], [5.708, 10.764, 18.193], [8.714, 5.429, 19.633], [7.54, 5.31, 17.806], [0.718, 7.377, 14.812], [7.073, 1.983, 18.53], [0.781, 1.914, 22.44], [7.471, 1.916, 23.972], [1.787, 8.831, 13.245], [10.652, 10.541, 18.155], [9.6, 10.675, 19.936], [4.603, 3.578, 19.831], [2.216, 8.915, 23.972], [2.764, 6.522, 19.22], [7.14, 7.167, 22.162], [1.893, 10.665, 22.155], [9.892, 7.38, 16.247], [3.261, 2.155, 15.14], [2.629, 4.221, 19.632], [9.909, 5.42, 23.918], [9.705, 3.606, 19.756], [9.911, 8.916, 23.913], [8.617, 7.166, 23.545], [4.611, 3.673, 21.967], [9.863, 7.168, 21.956], [7.469, 5.417, 23.975], [3.361, 3.663, 23.551], [8.617, 10.666, 23.542], [6.028, 1.917, 22.45], [9.866, 10.668, 21.956], [3.363, 10.663, 23.548], [8.593, 3.357, 17.998], [6.935, 8.863, 18.428], [6.577, 2.128, 16.426], [4.57, 7.199, 19.852], [3.363, 7.163, 23.551], [6.029, 8.918, 22.45], [4.358, 10.721, 19.817], [0.533, 3.662, 18.284], [5.903, 7.084, 18.326], [10.246, 3.546, 16.329], [8.12, 7.492, 15.025], [8.355, 10.664, 17.98], [8.478, 8.918, 19.869], [7.37, 3.187, 15.89], [9.544, 5.419, 16.618], [7.3, 8.278, 15.571], [2.02, 2.561, 15.535], [8.366, 7.351, 17.902], [0.448, 7.584, 18.025], [6.533, 8.98, 16.285], [8.613, 2.869, 15.418], [6.967, 4.482, 16.101], [6.293, 3.864, 18.68], [4.545, 1.505, 16.551], [0.779, 7.992, 13.606], [1.25, 3.572, 14.994], [2.045, 5.449, 19.637], [3.906, 2.842, 17.989], [1.783, 9.072, 18.612], [9.552, 10.232, 17.347]]}, "run_times": ["melt and quench of 2 cells with the learned potential PET-MAD, 64 runs (164 atoms): 2,029 to 5,369 s each on 4 vCPUs (AMD EPYC, Intel Xeon).", "r²SCAN relaxation, 127 runs (164 atoms): 110 to 740 s each on 16 vCPUs (AMD EPYC, Intel Xeon).", "HSE06 single point, 4 runs (164 atoms): 589 to 679 s each on 16 vCPUs (AMD EPYC)."]}